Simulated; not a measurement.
{"formula": "Sr2NiAuP2", "space_group": "P-6m2", "property": "electric field gradients and quadrupole couplings", "method": {"name": "r²SCAN", "program": "dft", "known_error": "These runs use's own PAW data, which differ from the ground state's."}, "notes": ["The gradients are for atoms at rest. Vzz is the tensor's principal value of largest size. A coupling is the size of eQVzz/h, for the isotope's tabulated quadrupole moment Q (Stone, IAEA, INDC(NDS)-0833, 2021). A site's number counts its element's sites in the structure's order.", "Spin–orbit coupling is left out, which can move the gradients at and beside Au. In our tests it moved some heavy elements' by next to nothing, and Bi's in Bi₂Se₃ by over half."], "caution": "Some of these results are doubtful; see the notes after them.", "values": {"sites": {"Sr": {"Vzz_1e21_V_per_m2": -2.67, "asymmetry": 0.0, "isotope": "87Sr", "quadrupole_coupling_size_MHz": 19.7, "highest_NQR_line_MHz": 3.28}, "Ni": {"Vzz_1e21_V_per_m2": null}, "Au": {"Vzz_1e21_V_per_m2": 52.1, "asymmetry": 0.0, "Vzz_axis": "along c", "isotope": "197Au", "quadrupole_coupling_size_MHz": 690, "highest_NQR_line_MHz": 345}, "P1": {"Vzz_1e21_V_per_m2": -5.2, "asymmetry": 0.0}, "P2": {"Vzz_1e21_V_per_m2": -2.84, "asymmetry": 0.0}}}, "structure": {"cell": {"a": 4.126, "c": 8.814}, "sites": [["Sr", "2g", 0, 0, 0.2359], ["Ni", "1c", "1/3", "2/3", 0], ["Au", "1f", "2/3", "1/3", 0.5], ["P", "1d", "1/3", "2/3", 0.5], ["P", "1e", "2/3", "1/3", 0]], "relaxed_in": "r²SCAN", "starting_structure": "a calculated one from the Open Quantum Materials Database"}, "ground_state": {"method": "r²SCAN", "program": "dft", "energy_above_hull_meV_per_atom": 68, "magnetic_order": "none"}, "notes_on_the_results": {"notes": ["In 10²¹ V/m², Vzz comes out as +0.14 (asymmetry 0.00) at Ni. That isn't given as a value, since it changes much with the k-points.", "By Löwdin's projections in the DFT code, Au's d orbitals hold 9.56 electrons, and dxy + dx²−y² − (dxz + dyz)/2 − dz² is −0.08, with z along the axis of Vzz. These counts move charge from anions to cations, so they compare only between sites with like neighbours, and to about 0.03 electron. A positive imbalance makes Vzz more positive, but uneven p orbitals, which aren't counted, often outweigh it.", "The gradient at Au is less sure than the known error says. Those of linear gold(I) were 11 to 38% too small, and those of square-planar gold(III) up to 1.9 mm/s off, most of all where the measured one is near zero.", "At Sr, P1 and P2, a coarser mesh of k-points may change the gradient by up to a quarter, or by 0.04 × 10²¹ V/m² where it is small."]}, "run_times": {"this_property": ["r²SCAN single point with electric field gradients (6 atoms, 4,000 k-points): 74 s on 4 vCPUs (Intel Xeon).", "r²SCAN single point with electric field gradients on a coarser k-mesh as a check (6 atoms, 2,048 k-points): 36 s on 4 vCPUs (Intel Xeon).", "r²SCAN single point (6 atoms, 864 k-points): 21 s on 4 vCPUs (AMD EPYC).", "Together these used 8.7 vCPU-minutes."]}}